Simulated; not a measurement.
{"formula": "Ti4GaAl", "space_group": "C2/m", "property": "plasma frequency and Fermi velocity", "method": {"name": "r²SCAN", "program": "The DFT code and BoltzTraP2 26.3.1", "known_error": "In our tests on 28 metals, its plasma frequencies missed the measured ones by 13% in the median and were mostly too high, most of all in the magnets Fe and FeSn, at 1.7 and 2.6 times the measured."}, "notes": ["BoltzTraP2 interpolated the bands from 1640 irreducible k-points. The sums over the Fermi surface are at 300 K, without spin–orbit coupling. The plasma frequency is Drude's, unscreened. All electrons are taken to have one mean free path λ, which isn't calculated. Correlations that make electrons heavier are left out."], "structure": {"cell": {"a": 9.367, "b": 3.701, "c": 5.933, "beta": 108.45}, "sites": [["Ti", "4i", 0.3359, 0, 0.1666], ["Ti", "4i", 0.3361, 0, 0.6692], ["Ga", "2a", 0, 0, 0], ["Al", "2c", 0, 0, 0.5]], "relaxed_in": "r²SCAN", "starting_structure": "a calculated one from the Alexandria database"}, "values": {"plasma_frequency_eV": 3.12, "rms_fermi_velocity_1e5_m_per_s": 3.73, "resistivity_times_mean_free_path_1e-16_ohm_m2": 20.5, "lowest_plasma_frequency_eV": 2.2, "highest_plasma_frequency_eV": 4.12, "resistivity_times_mean_free_path_along_best_axis_1e-16_ohm_m2": 13.4, "resistivity_times_mean_free_path_along_worst_axis_1e-16_ohm_m2": 35.3}, "ground_state": {"method": "r²SCAN", "program": "dft", "energy_above_hull_meV_per_atom": 59, "magnetic_order": "none"}, "notes_on_the_results": {"notes": ["The plasma frequency is 4.12 eV along c, 2.71 along b and 2.20 normal to the bc plane, with a root mean square of 3.12. On their own k-mesh, these sums have 0.44 states per eV and atom at the Fermi level.", "The resistivity times λ is 13.4 × 10⁻¹⁶ Ω m² along c, 23.3 along b and 35.3 normal to the bc plane, with a harmonic mean of 20.5."]}, "run_times": {"this_property": ["r²SCAN single point with band energies, 5 runs (6 atoms, 576 k-points): from 8 s to 21 s (both of those: bands at 320 k-points) on 16 vCPUs (AMD EPYC), summing to 63 s.", "BoltzTraP2, band interpolation and Boltzmann transport, 3 runs (6 atoms, 7 bands): from 5 s (218 irreducible k-points) to 14 s (1,640 irreducible k-points) on 4 vCPUs (AMD EPYC), summing to 24 s.", "Together these used 18 vCPU-minutes."]}}